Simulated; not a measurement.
{"formula": "SrMnCoAs2", "space_group": "I-4m2", "property": "altermagnetism and spin splitting", "method": {"name": "r²SCAN", "program": "dft", "known_error": "Its classing of a given order agreed with a second analysis for all 137 antiferromagnets in our tests, so it is as sure as the calculated order and structure."}, "notes": ["The remaining notes are on the crystal's structure and ground state.", "r²SCAN puts the magnetic metals Cr, Fe and Co too low in energy beside many of their compounds, so one that has been made can seem unstable, most of all where that element is among its competing phases.", "r²SCAN can give a metal moments that are too large, or that the real one lacks, and can choose the wrong order."], "caution": "The crystal's structure or ground state is in some doubt; see the notes after the results.", "values": {"is_altermagnet": false, "largest_spin_moment_within_a_sphere_μB": 3.61}, "structure": {"cell": {"a": 3.995, "c": 12.791}, "sites": [["Sr", "2a", 0, 0, 0], ["Mn", "2c", 0, 0.5, 0.25], ["Co", "2d", 0, 0.5, 0.75], ["As", "4e", 0, 0, 0.3625]], "relaxed_in": "r²SCAN", "starting_structure": "a calculated one from the Open Quantum Materials Database"}, "ground_state": {"method": "r²SCAN", "program": "dft", "energy_above_hull_meV_per_atom": 47, "magnetic_order": "antiferromagnetic"}, "notes_on_the_results": {"notes": ["In the calculated order, spins are opposed in 3/4 of the Co–Mn pairs at 2.82 Å and in half of the Co–Co pairs at 3.99 Å. The real crystal's pattern can be another.", "It isn't an altermagnet, since a translation takes one spin's atoms to the other's, which makes the two spins' bands the same at every k-point. None of the orders that were searched is one.", "The remaining notes are on the crystal's structure and ground state.", "In its magnetic order, a distortion strains the crystal by up to 1.3% and shifts atoms by up to 0.08 Å, which is averaged out in the structure that is given.", "The ground state's bands, in r²SCAN, touch or overlap only slightly, and that functional can close a real gap."]}}